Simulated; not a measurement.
{"formula": "InP", "space_group": "F-43m", "property": "point defect", "of": {"defect": "O on P's site"}, "method": {"name": "DD-RSH-CAM supercell at one k-point, with the atoms relaxed from where r²SCAN+rVV10 left them after a search in PBEsol, and corrected for its size, with r²SCAN+rVV10's changes of energy in a larger supercell of 128 atoms", "program": "VASP 6.6.1, with our DFT code for the band gap and the permittivities, and pydefect 0.10.1 for the correction", "known_error": "Seventeen donors' levels were 0.19 eV from measured ones on average, but the six deeper than 0.1 eV were 0.4 off and the worst 1.7; those tests had no larger supercell and no relaxation in the hybrid."}, "notes": ["Charges from +1 to −3 were calculated, in a supercell of 54 atoms whose images lie 12.5 Å apart. There, at one mean-value k-point, away from Γ, VASP relaxed 18 defect structures with PBEsol, and then, with r²SCAN+rVV10, the best at each charge that the defect held. A relaxation stops, often at its first step in the second functional, once it is predicted to gain under 4 meV more in the first or 8 meV in the second, and that gain is counted. One that runs out of steps may have up to 50 meV left. The size correction (after Kumagai and Oba) uses a static permittivity of 12.5.", "Only the nearest neighbours are listed, so longer bonds may be left out."], "caution": "The crystal's structure or ground state is in some doubt; see the notes after the results.", "values": {"host_band_gap_eV": 1.46, "stable_charges": [1, 0], "transition_levels": [{"charges": "+1/0", "above_valence_band_eV": 1.12, "below_conduction_band_eV": 0.34}], "capture_of_a_carrier": {"charge_before": 0, "captures": "hole", "zero_phonon_line_eV": 1.12, "relaxation_energy_eV": 0.15, "mean_phonon_energy_meV": 28, "huang_rhys_factor": 5.5, "classical_barrier_to_nonradiative_capture_eV": 1.54, "emission_peak_if_radiative_eV": 0.97, "emission_width_at_300_K_eV": 0.22}}, "structure": {"cell": {"a": 5.886}, "sites": [["In", "4a", 0, 0, 0], ["P", "4c", 0.25, 0.25, 0.25]], "relaxed_in": "r²SCAN+rVV10", "starting_structure": "a measured one from the Crystallography Open Database"}, "ground_state": {"method": "r²SCAN+rVV10", "program": "our DFT code", "energy_above_hull_meV_per_atom": 0, "magnetic_order": "none"}, "notes_on_the_results": {"notes": ["VASP then relaxed the perfect cell and five of the defect's structures in DD-RSH-CAM, on the same lattice but without dispersion forces. The perfect cell's atoms hardly moved. The valence-band top is the perfect cell's highest level, moved by r²SCAN's step from its k-point to the true top, and the gap of 1.5 eV is DD-RSH-CAM's by our DFT code. DD-RSH-CAM's share of exact exchange falls from 100% at short range to 10% at long range, which is the inverse of the crystal's electronic permittivity, and is half way between at 0.4 Å.", "With r²SCAN+rVV10, VASP also relaxed the states that are stable or nearly so in a larger supercell, of 128 atoms whose images lie 16.6 Å apart, and corrected them likewise. That changed their energies by −0.12 eV at +1, −0.03 eV at 0 and +0.05 eV at −1. DD-RSH-CAM wasn't run in that cell, and its energies at those charges are given the same changes.", "As the Fermi level rises through the gap, the defect's charge goes from +1 to 0. (+1/0) lies 1.12 eV above the valence-band top and 0.34 eV below the conduction-band bottom. No negative state was found to be stable in the gap (though −1 misses by under 0.01 eV).", "Counting from the valence-band top, the study from r²SCAN+rVV10's energies, in HSE06's gap of 1.4 eV, has (+1/0) at 0.99 eV; (0/−1) at 1.33 eV. That puts (+1/0) 0.42 eV and (0/−1) 0.09 eV below HSE06's conduction-band bottom.", "At a charge of +1, it has 4 In at 2.33 to 2.39 Å, where P had 4 In at 2.55 Å. At a charge of 0, with one unpaired electron and 50% of the atoms' spin on four In and one O, it has 4 In at 2.28 to 2.32 Å, where P had 4 In at 2.55 Å.", "The defect's own relaxation in DD-RSH-CAM gained 0.00 eV at +1, 0.00 eV at 0, 0.01 eV at −1, 0.04 eV at −2 and 0.05 eV at −3.", "At a charge of 0 the defect can capture a hole from the valence-band top, which frees 1.12 eV. The atoms then move, by 1.6 amu^½ Å in mass-weighted distance, and give 0.15 eV to phonons, so the emission peaks at 0.97 eV. Of that relaxation, 0.05 eV is the correction for the cell's size, mostly for the ions' polarisation beyond it. The motion and its forces are only those within the cell. By the forces that set off that motion, the phonons' mean energy is 28 meV, and so the Huang–Rhys factor is 5.5. That makes the band 0.15 eV wide at half its height in the cold, and 0.22 eV at 300 K. The two states' parabolas cross 1.5 eV up, which is the classical barrier to capture without light. Any error in DD-RSH-CAM's gap passes into these energies. Stiff modes rule the phonons' mean energy, so the Huang–Rhys factor is a lower bound. This hybrid's light wasn't checked against measurement.", "The remaining notes are on the crystal's structure and ground state.", "At its size, the gap in r²SCAN+rVV10 is typically 20 to 40% too narrow, by our tests, and can be under half the real one."]}, "run_times": {"this_property": ["Our DFT code, r²SCAN DFPT permittivity and Born charges with their ground state (2 atoms, 432 k-points, 2,000-point k-mesh for the density and further k-points of its own for the field's response): 9 s on 4 vCPUs (Intel Xeon).", "Our DFT code, RPA@r²SCAN dielectric matrix at one q-point with its ground state (2 atoms, 2×2×2 k-mesh, 458 empty bands, 150 eV screening cutoff): 2 s on 4 vCPUs (AMD EPYC).", "Our DFT code, DD-RSH-CAM single point (2 atoms, 7×7×7 k-mesh): 8 s on 16 vCPUs (AMD EPYC).", "Our DFT code, DD-RSH-CAM's screened stand-in single point with band energies (2 atoms, 7×7×7 k-mesh, bands at 2 k-points): 17 s on 16 vCPUs (AMD EPYC).", "Our DFT code, r²SCAN single point, 2 runs (2 atoms): 2 s (6×6×6 k-mesh) and 3 s (9×9×9 k-mesh) on 4 vCPUs (Intel Xeon).", "Our DFT code, r²SCAN single point with band energies, 3 runs (2 atoms): from 4 s (7×7×7 k-mesh, bands at 4 k-points) to 7 s (6×6×6 k-mesh, bands at 45 k-points) on 4 vCPUs, summing to 17 s.", "Our DFT code, HSE06 single point with band energies (2 atoms, 7×7×7 k-mesh, bands at 2 k-points): 11 s on 16 vCPUs (AMD EPYC).", "Our DFT code, r²SCAN DFPT Γ-point phonons, permittivity and Born charges with their ground state (2 atoms, 432 k-points, 2,000-point k-mesh for the density and further k-points of its own for the field's response): 14 s on 4 vCPUs (AMD EPYC).", "pydefect, finite-size charge corrections, 29 runs: 2 to 3 s each on 4 vCPUs, summing to 64 s.", "Its runs, timed or not, include those on the perfect crystal, and the semilocal search for the defect's structures."]}}